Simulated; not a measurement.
{"formula": "Sr2MgUO6", "space_group": "P2_1/c", "property": "point defect", "of": {"defect": "U vacancy"}, "method": {"name": "r²SCAN supercell at one k-point, searched from several starting structures in PBEsol, corrected for its size, and set against HSE06's band edges", "program": "VASP 6.6.1, with our DFT code for the band edges and the permittivity, and pydefect 0.10.1 for the correction"}, "notes": ["Charges from +4 to −6 were calculated, in a supercell of 80 atoms whose images lie 11.6 Å apart. There, at one mean-value k-point, away from Γ, VASP relaxed 103 defect structures with PBEsol, and then, with r²SCAN, the best at each charge that the defect held. A relaxation stops, often at its first step in the second functional, once it is predicted to gain under 4 meV more in the first or 8 meV in the second, and that gain is counted. One that runs out of steps may have up to 50 meV left. The size correction (after Kumagai and Oba) uses a static permittivity of 13.3 to 14.7 by axis.", "The band edges are HSE06's, by our DFT code, 4.0 eV apart. Aligned by the mean electrostatic potential, HSE06's valence-band top lies 0.78 eV below r²SCAN's, and its conduction-band bottom 0.87 eV above r²SCAN's, whose gap is 2.38 eV with the supercell's settings. These values leave out spin–orbit coupling, which narrows the ground state's gap by 0.29 eV. Unless it is said below, a deep level stays put while those edges move, so its depth changes by that edge's shift.", "Only the nearest neighbours are listed, so longer bonds may be left out.", "The remaining notes are on the crystal's structure and ground state.", "Where empty 5f levels set the gap, that in r²SCAN can be far narrower than a hybrid functional's, and we haven't tested it against measurement.", "With spin–orbit coupling a gap in r²SCAN is usually too narrow, so it needn't be nearer the real one than the gap without."], "caution": "Some of these results are doubtful; see the notes after them.", "values": {"stable_charges": null, "transition_levels": null, "formation_energy_with_fermi_level_at_valence_band_top_eV": null, "formation_energy_with_fermi_level_in_mid_gap_eV": null}, "structure": {"cell": {"a": 5.789, "b": 5.823, "c": 10.009, "beta": 125.16}, "sites": [["Sr", "4e", 0.2412, 0.0332, 0.7487], ["Mg", "2a", 0, 0, 0], ["U", "2d", 0.5, 0, 0.5], ["O", "4e", 0.1779, 0.2122, 0.462], ["O", "4e", 0.2468, 0.7167, 0.4592], ["O", "4e", 0.3268, 0.0186, 0.2518]], "relaxed_in": "r²SCAN", "starting_structure": "a calculated one from the Materials Project"}, "ground_state": {"method": "r²SCAN", "program": "our DFT code", "energy_above_hull_meV_per_atom": 9, "magnetic_order": "none"}, "notes_on_the_results": {"notes": ["The defect's levels aren't settled, since at a charge of −4 a run didn't finish or didn't settle.", "The study goes on without counting those runs of the defect, so none of the numbers below is settled. As the Fermi level rises through the gap, the defect's charge goes from +4 to +3, then +2, then +1, then −1, then −2, then −3, then −5, then −6. (+4/+3) lies 0.21 eV above the valence-band top and 3.83 eV below the conduction-band bottom. (+3/+2) lies 1.14 eV above the valence-band top and 2.90 eV below the conduction-band bottom. (+2/+1) lies 1.92 eV above the valence-band top and 2.11 eV below the conduction-band bottom. (+1/−1) lies 2.11 eV above the valence-band top and 1.92 eV below the conduction-band bottom. It takes more than one electron at once (negative U), and there the charge 0 lies 0.14 eV higher. (−1/−2) lies 2.12 eV above the valence-band top and 1.92 eV below the conduction-band bottom. (−2/−3) lies 2.73 eV above the valence-band top and 1.30 eV below the conduction-band bottom. (−3/−5) lies 2.82 eV above the valence-band top and 1.21 eV below the conduction-band bottom. It takes more than one electron at once, but there the charge −4 lies 0.06 eV higher, so near that a negative U isn't shown. (−5/−6) lies 2.89 eV above the valence-band top and 1.15 eV below the conduction-band bottom.", "At a charge of −6, its 6 nearest O (at first 2.08 Å away) move about 0.2 Å outwards. At a charge of −5, with one unpaired electron and 79% of the atoms' spin on six O, its 6 nearest O (at first 2.08 Å away) move about 0.15 Å outwards. At a charge of −3, with one unpaired electron and 76% of the atoms' spin on two O, one O atom nearby moves 1.2 Å, and then has 1 O at 1.38 Å. At a charge of −2, one O atom nearby moves 1.8 Å, and then has 2 O at 1.47 to 1.50 Å. At a charge of −1, with one unpaired electron and 57% of the atoms' spin on two O, one O atom nearby moves 1.8 Å, and then has 2 O at 1.43 to 1.46 Å.", "Formation energy, not settled: 7.63 eV with the Fermi level in mid-gap (2.35 eV at the valence-band top and −0.99 eV at the conduction-band bottom), under the conditions of growth that favour the defect most, with a chemical potential, counted from the element at 0 K, of −11.38 eV for U, in equilibrium with O₂ gas at 1000 K and 1 bar, solid Sr₂UO₅ from the Materials Project and solid Sr₃UO₆ from the Materials Project. Under the conditions that favour it least, it costs 4.56 eV more. Where the energy is below zero, the defect would form until it had moved the Fermi level. These energies put the crystal 9 meV per atom above its competing phases of other formulas, which is within the functional's error, so it is taken as level with them, which narrows the chemical potentials' range or fixes them.", "At a charge of 0 the defect can capture an electron from the conduction-band bottom, which frees 2.06 eV. Its luminescence isn't settled, since with the atoms held the charge of −1 didn't stay on the defect, so these numbers are only for information. The atoms then rearrange, by 19.8 amu^½ Å in mass-weighted distance, and give 1.51 eV to phonons, so the emission peaks at 0.55 eV. Of that relaxation, 0.18 eV is the correction for the cell's size, mostly for the ions' polarisation beyond it. The motion and its forces are only those within the cell. An atom moves by 1.5 Å or more, so that distance is too long if a like site lies nearer. By the forces that set off that motion, the phonons' mean energy is 16 meV, and so the Huang–Rhys factor is 96. That makes the band 0.36 eV wide at half its height in the cold, and 0.67 eV at 300 K. The two states' parabolas cross 0.05 eV up, which is the classical barrier to capture without light. Any error in HSE06's gap passes into these energies. This capture is at the level (0/−1), 1.98 eV above the valence-band top and 2.06 eV below the conduction-band bottom. That isn't among the levels above, since the state at a charge of 0 misses being stable by 0.14 eV where it comes nearest. In that state, one O atom nearby moves 1.6 Å, and then has 2 O at 1.48 Å, while one other O atom moves 0.8 Å, and 5 atoms have between them formed 3 O–O bonds of 1.47 to 1.53 Å.", "At a charge of +3, −2 and −4 at least one starting structure didn't settle, or rearranged the whole cell, and is left out. At a charge of −4 or above, the vacancy's holes can bond the anions around it in many ways. So further starting structures brought those anions together, or moved one towards the empty site. The most promising new structures, if any, were also relaxed in r²SCAN, and count where it finds them clearly lower. A still lower one isn't ruled out. Much of the conduction-band bottom lies on U, whose 5f levels r²SCAN misplaces, so the defect's levels are less sure than usual. That near the valence-band top, and at so high a charge, (+4/+3) may not lie in the gap at all, given the error of the correction for the cell's size. At a charge of −6 the correction for the cell's size is 6.9 eV. It takes the charge as a point, and hasn't been tested here at so high a charge, so what rests on that state is less sure than usual."], "on_the_method": {"known_error": "This sort of defect wasn't checked systematically, but donors' levels deeper than 0.1 eV were 0.4 eV from measured ones on average, and anion vacancies' 0.6 eV; formation energies were 0.5 eV off for Schottky and Frenkel pairs, nearly all in halides, and a like calculation of neutral oxygen vacancies was 0.8 eV off."}}, "run_times": {"this_property": ["Our DFT code, r²SCAN single point (20 atoms, 36 k-points): 13 s on 4 vCPUs (AMD EPYC).", "Our DFT code, HSE06 single point with band energies (20 atoms, 36 k-points, bands at 5 k-points): 2.4 min on 16 vCPUs (AMD EPYC).", "Our DFT code, r²SCAN single point with band energies (20 atoms, 64 k-points, bands at 4 k-points): 20 s on 4 vCPUs (Intel Xeon 6975P-C).", "Our DFT code, r²SCAN DFPT Γ-point phonons, permittivity and Born charges with their ground state (20 atoms, 60 k-points, 96-point k-mesh for the field's response in a reduced basis): 82 min on 4 vCPUs (Intel Xeon Platinum 8259CL).", "pydefect, finite-size charge corrections, 109 runs: 1 to 4 s each on 4 vCPUs, summing to 4.1 min.", "Its runs, timed or not, include those on the perfect crystal, and any on an element, but not those behind its hull of competing phases."]}}